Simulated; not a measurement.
{"subject": "Segregation of Ag to the coincidence interface of Cu(111) with bcc Ta(110)", "series": ["Guests at the coincidence interface of Cu(111) with bcc Ta(110), in which the guest changes", "Ag at the interfaces of Cu (fcc), in which the other material or the faces that meet changes"], "method": "Plane-wave PAW r²SCAN, at a cutoff of 450 eV, with no spin–orbit coupling, zero-point energy or entropy. The periodic cell has 138 sites and one guest for every 0.78 nm² of the interface, 8.8 Å from its images. Its size is fixed, and its second interface, whose atoms are held, is 14.7 Å away across the Cu. The learned potential PET-MAD proposed forms at the interface from 43 starts. r²SCAN relaxed 11 of those forms, mostly the likeliest to be lowest. The perfect crystal, in a cell of 108 sites, was searched likewise. The starts had the guest both on sites and in holes, and an atom that it replaces goes to the perfect crystal. A guest beside a vacancy wasn't tried, and a large one may lie lower there. Nor was it tried on the sites of the Ta or inside that, where it may lie lower. Relaxations ran to 0.015 eV/Å, looser than the program's default, on 5 k-points with a Gaussian smearing of 0.25 eV. Each energy is a single point on 31 k-points, at a smearing of 0.15 eV, with a search for lower electronic states, extrapolated to no smearing. In those the program solves a few k-points and interpolates to the rest, which isn't its default, and the search's trials take a coarser mesh. The other cells' meshes are about as dense. The other methods are such single points on r²SCAN's lowest structures, scaled to their own volume of Cu: PBEsol (360 eV, lengths × 0.9964) and RPBE (360 eV, lengths × 1.0269). Neighbours are an element's atoms up to 1.25 times as far as its nearest. A segregation energy is a form's energy less that of the guest's lowest form in the perfect crystal, so a negative one means that the interface binds it. Whether the guest would dissolve or precipitate isn't tested.", "known_errors": "In our tests on 6 cases at interfaces, twice the area moved the lowest segregation energy by 0.04 eV on average (8% of the mean size, and at most 0.11 eV), and the change in the work of separation by 0.07 eV on average (8% of the mean size, and at most 0.18 eV). Harder searches on other potentials found a form over 0.05 eV lower, in the bulk or at the interface, in none of 20 random cases, and on the faces in 4 of 20. None of those tests had a compound wire or SiO2. ", "lab_check": "Too few measurements could be compared to pass or fail our segregation energies at interfaces. Against the only one, a loosely measured enthalpy at Al's interface with Al₂O₃, r²SCAN bound the guest too weakly, by 57% of the measured size.", "clean_interface": {"method": "r²SCAN", "surface_cells_of_wire_and_partner": [14, 10], "angle_between_their_shortest_lattice_vectors_deg": 10.2, "wire_strain_percent": 0, "partner_principal_strains_percent": [3.1, -2.7], "wire_thickness_A": 14.7, "partner_thickness_A": 9.2, "wire_atoms_in_a_full_layer": 14, "wire_atoms_added_at_the_interface": 0, "wires_outer_layers": [{"atoms": 14, "spacing_from_the_partners_first_layer_A": 2.31}], "pairs_across_the_interface": {"Cu-Ta": {"shortest_A": 2.53, "within_3.62_A": {"pairs_per_nm2": 58.1, "mean_A": 2.99}}}, "work_of_separation_J_m2": 3.49, "work_of_parting_one_layer_within_the_wire_J_m2": 3.08, "found_by": "learned potentials' searches over translations and the number of the wire's atoms, with the lowest forms relaxed in r²SCAN. The orientation and termination were chosen, and the interface was kept sharp."}, "in_the_perfect_crystal": [{"form": "in place of Cu", "r²SCAN": {"site_without_the_guest": {"neighbours": "12 Cu at a mean 2.53 Å", "Voronoi_volume_A3": 11.4}, "guest_to_neighbours_A": {"Cu": [2.59, 2.59, 2.59, 2.59, 2.59, 2.59, 2.59, 2.59, 2.59, 2.59, 2.59, 2.59]}, "guest_Voronoi_volume_A3": 12.3, "largest_move_of_the_host_A": 0.06, "guest_Bader_charge_e": -0.17}}], "at_the_interface": [{"form": "in place of Cu, 3.1 Å from the plane", "such_places_per_nm2": 1.29, "r²SCAN": {"site_without_the_guest": {"neighbours": "12 Cu at a mean 2.56 Å", "Voronoi_volume_A3": 11.8}, "guest_to_neighbours_A": {"Cu": [2.56, 2.56, 2.58, 2.6, 2.6, 2.6, 2.61, 2.67, 2.67, 2.67, 2.68, 2.71]}, "guest_Voronoi_volume_A3": 12.8, "largest_move_of_the_host_A": 0.13, "guest_Bader_charge_e": -0.18, "segregation_energy_eV": -0.17}}, {"form": "in place of Cu, 3.2 Å from the plane", "such_places_per_nm2": 1.29, "r²SCAN": {"site_without_the_guest": {"neighbours": "12 Cu at a mean 2.56 Å", "Voronoi_volume_A3": 11.8}, "guest_to_neighbours_A": {"Cu": [2.57, 2.57, 2.58, 2.59, 2.6, 2.6, 2.61, 2.64, 2.65, 2.67, 2.71, 2.72]}, "guest_Voronoi_volume_A3": 12.8, "largest_move_of_the_host_A": 0.19, "guest_Bader_charge_e": -0.18, "segregation_energy_eV": -0.17}}, {"form": "in place of Cu, 1.0 Å from the plane", "such_places_per_nm2": 1.29, "r²SCAN": {"site_without_the_guest": {"neighbours": "9 Cu at a mean 2.60 Å and 4 Ta at a mean 2.97 Å", "Voronoi_volume_A3": 13.2}, "guest_to_neighbours_A": {"Cu": [2.56, 2.56, 2.58, 2.61, 2.64, 2.66, 2.69, 2.76, 2.81], "Ta": [2.71, 3.05, 3.16, 3.22]}, "guest_Voronoi_volume_A3": 14.1, "largest_move_of_the_host_A": 0.11, "guest_Bader_charge_e": -0.41, "segregation_energy_eV": -0.15}}, {"form": "in place of Cu, 1.0 Å from the plane (the roomiest site)", "such_places_per_nm2": 1.29, "r²SCAN": {"site_without_the_guest": {"neighbours": "9 Cu at a mean 2.60 Å and 4 Ta at a mean 2.98 Å", "Voronoi_volume_A3": 13.2}, "guest_to_neighbours_A": {"Cu": [2.55, 2.57, 2.59, 2.62, 2.65, 2.67, 2.68, 2.72, 2.8], "Ta": [2.72, 3.01, 3.14, 3.21]}, "guest_Voronoi_volume_A3": 14.1, "largest_move_of_the_host_A": 0.14, "guest_Bader_charge_e": -0.41, "segregation_energy_eV": -0.14}}, {"form": "in place of Cu, 1.1 Å from the plane", "such_places_per_nm2": 1.29, "r²SCAN": {"site_without_the_guest": {"neighbours": "9 Cu at a mean 2.57 Å and 3 Ta at a mean 2.89 Å", "Voronoi_volume_A3": 13.1}, "guest_to_neighbours_A": {"Cu": [2.53, 2.58, 2.59, 2.61, 2.62, 2.64, 2.66, 2.75, 2.75], "Ta": [2.7, 3.04, 3.12]}, "guest_Voronoi_volume_A3": 14.1, "largest_move_of_the_host_A": 0.19, "guest_Bader_charge_e": -0.39, "segregation_energy_eV": -0.1}}, {"form": "in place of Cu, 3.2 Å from the plane", "such_places_per_nm2": 1.29, "r²SCAN": {"site_without_the_guest": {"neighbours": "12 Cu at a mean 2.55 Å", "Voronoi_volume_A3": 11.6}, "guest_to_neighbours_A": {"Cu": [2.56, 2.58, 2.58, 2.59, 2.59, 2.6, 2.61, 2.61, 2.63, 2.65, 2.65, 2.74]}, "guest_Voronoi_volume_A3": 12.6, "largest_move_of_the_host_A": 0.19, "guest_Bader_charge_e": -0.17, "segregation_energy_eV": -0.1}}, {"form": "in place of Cu, 3.4 Å from the plane (the tightest site)", "such_places_per_nm2": 1.29, "r²SCAN": {"site_without_the_guest": {"neighbours": "12 Cu at a mean 2.52 Å", "Voronoi_volume_A3": 11.2}, "guest_to_neighbours_A": {"Cu": [2.55, 2.55, 2.56, 2.56, 2.56, 2.58, 2.58, 2.59, 2.59, 2.6, 2.61, 2.64]}, "guest_Voronoi_volume_A3": 12.2, "largest_move_of_the_host_A": 0.21, "guest_Bader_charge_e": -0.19, "segregation_energy_eV": 0.1}}], "lowest_form": {"segregation_energy_eV": {"r²SCAN": -0.17, "PBEsol": -0.18, "RPBE": -0.23}, "agreement": "The methods agree on the sign. In r²SCAN, PBEsol and RPBE the interface binds the guest. They span 0.06 eV, or 26% of the largest."}, "cohesion": {"method": "The cell is parted between its two materials by 13 Å of vacuum, with a dipole correction, and relaxed. The change in the work of separation is the guest's energy on the faces less that in its lowest form at the interface (Rice and Wang's measure), so a positive one strengthens it and a negative one embrittles it. This is ideal brittle parting, with no plasticity, and it matters only as far as the guest gathers there. r²SCAN relaxed 4 of the potential's forms on the faces. The two materials stay joined at the cell's second interface.", "lab_check": "This sort missed its lab check, of the sign of a guest's effect on adhesion. With the guest in the lowest form that counted on either face, r²SCAN (in some cases r²SCAN+rVV10) had the right sign in 12 of 13 cases where it lowers a measured adhesion, and in 6 of 11 where it raises one (3 of 11 before we found values on oxides' faces unsound, and stopped counting them). With the guest kept on the wire's face those were 9 of 13 and 9 of 11. Most of the measurements are loose, and a bare face can be far more reactive than a real one.", "doubts": ["Some of these results are doubtful; see the notes after them."], "with_the_guest_on_the_face_of_the_wire": {"form": "in place of Cu, 0.3 Å beyond the outermost plane of the face of Cu", "r²SCAN": {"site_without_the_guest": {"neighbours": "9 Cu at a mean 2.52 Å"}, "guest_off_that_site_A": 0.32, "guest_to_neighbours_A": {"Cu": [2.6, 2.6, 2.61, 2.61, 2.61, 2.61, 2.74, 2.75, 2.76]}, "largest_move_of_the_host_A": 0.1, "guest_Bader_charge_e": -0.13, "change_in_work_function_eV": -0.01, "segregation_energy_eV": -0.59}, "change_in_work_of_separation_eV_per_guest": {"r²SCAN": -0.41, "PBEsol": -0.37, "RPBE": -0.28}, "at_this_coverage": {"r²SCAN": {"J_m2": -0.08, "percent_of_the_clean_work": -2.4}}, "agreement": "The methods agree on the sign. In r²SCAN, PBEsol and RPBE it lowers the work of this parting, which isn't the easiest. They span 0.13 eV, or 32% of the largest."}, "with_the_guest_on_the_face_of_the_other_material": {"form": "added, 2.1 Å beyond the outermost plane of the face of Ta", "r²SCAN": {"guest_to_neighbours_A": {"Ta": [2.77, 2.77, 3.06, 3.06]}, "largest_move_of_the_host_A": 0.09, "guest_Bader_charge_e": -0.44, "change_in_work_function_eV": -0.45, "segregation_energy_eV": -0.9}, "change_in_work_of_separation_eV_per_guest": {"r²SCAN": -0.73, "PBEsol": -0.59}, "at_this_coverage": {"r²SCAN": {"J_m2": -0.15, "percent_of_the_clean_work": -4.3}}}, "notes_on_the_results": {"doubts": ["The clean Cu parts more easily within itself, so this isn't where the joint would break, and its own atoms may also gain by staying on the other face."]}}, "structure": {"about": "The lowest form at the interface, relaxed in r²SCAN, in Å, from the guest outwards. The interface is normal to z.", "cell": [[7.585, 4.379, 0.0], [-2.528, 8.758, 0.0], [0.913, 1.747, 23.986]], "atoms": "Ag 0.00 0.00 0.00; Cu -1.30 -2.21 -0.11; Cu 1.32 -2.18 -0.24; Cu 1.28 2.24 -0.11; Cu -2.59 0.04 -0.15; Cu -1.29 2.24 -0.25; Cu -0.21 1.45 2.15; Cu 2.60 0.04 -0.13; Cu 1.26 0.77 -2.23; Cu -1.43 -0.80 2.11; Cu -0.02 -1.44 -2.25; Cu 1.52 -0.62 2.12; Cu -1.28 0.76 -2.27; Cu 0.18 -2.74 1.95; Cu -2.63 1.59 1.82; Cu 2.60 1.58 2.01; Cu -2.54 -1.42 -2.21; Cu 2.53 -1.40 -2.28; Cu 0.02 2.94 -2.30; Cu 1.12 3.60 1.99; Cu 2.62 -2.95 1.67; Cu -1.29 3.75 1.66; Cu 0.00 -4.29 -0.29; Cu -3.79 -2.15 -0.12; Ta 0.12 -0.85 4.29; Cu -3.87 -0.62 1.95; Cu -2.52 -3.00 1.98; Cu 0.03 4.39 -0.32; Cu 3.83 -2.15 -0.30; Cu 3.94 -0.82 1.84; Cu -3.81 2.26 -0.24; Cu -1.27 -3.60 -2.29; Cu 3.78 0.78 -2.24; Cu 1.28 -3.60 -2.33; Cu 2.52 2.96 -2.23; Cu -3.79 0.78 -2.26; Cu 1.24 -0.69 -4.30; Cu -2.52 2.97 -2.31; Cu -1.29 -0.69 -4.30; Cu -0.01 1.50 -4.33; Ta 1.20 1.78 4.30; Ta -2.11 0.88 4.25; Cu -2.51 -4.34 -0.22; Cu 2.50 4.41 -0.18; Cu 2.50 1.51 -4.29; Cu 0.00 -2.88 -4.34; Cu -2.53 1.52 -4.35; Cu -1.16 -4.98 1.86; Ta 3.43 0.06 4.23; Ta 2.40 -2.57 4.17; Ta -0.89 -3.47 4.22; Ta -1.08 3.50 4.17; Ta -3.14 -1.72 4.26; Cu -2.55 -2.87 -4.30; Cu -3.80 -0.67 -4.30; Cu 3.79 -0.68 -4.33; Cu 1.29 5.15 -2.33; Cu 2.54 -2.86 -4.36; Cu 1.28 3.70 -4.36; Cu -1.25 3.70 -4.37; Cu -0.02 0.05 -6.37; Ta 2.19 4.42 4.23; Cu 2.51 5.83 1.87; Ta -4.40 2.66 4.19; Ta -0.48 1.34 6.56; Cu -2.51 -5.78 -2.32; Cu -1.25 -5.05 -4.37; Ta 1.79 -0.42 6.54; Cu 2.50 0.04 -6.34; Cu -1.28 -2.15 -6.34; Cu -5.03 1.52 -4.37; Cu 1.26 -2.15 -6.37; Ta -1.49 -1.29 6.56; Cu -2.55 0.08 -6.36; Cu 1.25 2.25 -6.41; Cu -1.27 2.27 -6.42; Ta 0.78 -3.05 6.49; Ta 2.81 2.21 6.56; Ta -3.77 0.46 6.52; Ta 0.53 3.97 6.50; Ta -2.75 3.08 6.47; Cu -3.83 -2.13 -6.33; Cu 0.01 -4.32 -6.43; Cu 3.80 -2.13 -6.42; Cu -3.78 2.27 -6.46; Cu 0.01 4.44 -6.44; Ta 4.07 -2.16 6.48; Ta -2.50 -3.91 6.52; Cu -2.54 -4.33 -6.37; Cu 2.54 4.45 -6.44; Cu -0.01 -1.45 -8.37; Cu 1.27 0.77 -8.41; Cu -1.28 0.82 -8.42; Cu -2.56 -1.37 -8.33; Cu 2.50 -1.41 -8.42; Ta 0.15 -0.85 8.86; Cu 0.00 2.98 -8.51; Ta 1.16 1.78 8.87; Ta -2.12 0.89 8.85; Cu -1.29 -3.62 -8.43; Cu 1.25 -3.58 -8.52; Cu 2.54 3.01 -8.47; Cu -3.78 0.84 -8.55; Cu -2.53 3.02 -8.59; Ta 3.44 0.01 8.84; Ta 2.42 -2.61 8.80; Ta -0.85 -3.48 8.81; Ta -1.12 3.52 8.80; Ta -3.13 -1.74 8.88; Cu -3.84 -3.59 -8.33; Cu 1.25 5.17 -8.53; Ta 2.18 4.40 8.83; Ta -4.39 2.65 8.80; Cu -1.25 -0.73 -10.30; Cu 0.08 1.42 -10.48; Cu 1.17 -0.73 -10.50; Cu -2.56 -5.79 -8.51; Cu 2.56 1.58 -10.51; Cu -2.62 -2.80 -10.29; Cu -0.18 -2.96 -10.60; Cu -2.35 1.62 -10.69; Cu 3.66 -0.55 -10.45; Cu 2.49 -2.75 -10.59; Cu -3.65 -0.56 -10.61; Ta -0.49 1.36 11.17; Ta 1.81 -0.43 11.13; Cu 1.29 3.63 -10.61; Ta -1.46 -1.32 11.19; Cu -1.17 3.82 -10.67; Ta 0.80 -3.05 11.08; Ta 2.80 2.19 11.16; Ta -3.80 0.44 11.11; Ta 0.52 3.99 11.11; Ta -2.78 3.08 11.07; Cu -5.15 1.45 -10.67; Cu -1.46 -5.12 -10.69; Ta 4.08 -2.17 11.09; Ta -2.48 -3.95 11.12"}, "run_times": ["relaxations with the learned potential PET-MAD, which propose the guest's sites, 3 runs (108 to 138 atoms): 96 to 314 s each on 16 vCPUs (AMD EPYC).", "r²SCAN relaxation, 17 runs (108 to 138 atoms): 87 to 669 s each on 8 vCPUs (AMD EPYC, Intel Xeon).", "r²SCAN single point, with a search for lower electronic states, in the DFT code, 4 runs (108 to 138 atoms): 354 to 1,628 s each on 16 vCPUs (AMD EPYC, Intel Xeon).", "r²SCAN single point, with a search for lower electronic states, in the DFT code, 9 runs (108 to 139 atoms): 40 to 107 s each on one H200.", "PBEsol stresses of the perfect crystal, for its lattice, in the DFT code (1 atoms): 4 s on 16 vCPUs (AMD EPYC).", "PBEsol single point, with a search for lower electronic states, in the DFT code, 2 runs (108 atoms): 292 to 319 s each on 8 vCPUs (AMD EPYC).", "RPBE stresses of the perfect crystal, for its lattice, in the DFT code (1 atoms): 5 s on 16 vCPUs (AMD EPYC).", "RPBE single point, with a search for lower electronic states, in the DFT code, 2 runs (108 atoms): 348 to 466 s each on 8 vCPUs (AMD EPYC).", "PBEsol single point, with a search for lower electronic states, in the DFT code, 4 runs (138 to 139 atoms): 31 to 43 s each on one H200.", "PBEsol single point, with a search for lower electronic states, in the DFT code, 2 runs (138 atoms): 29 to 37 s each on one H100.", "RPBE single point, with a search for lower electronic states, in the DFT code, 5 runs (138 to 139 atoms): 33 to 49 s each on one H200.", "RPBE single point, with a search for lower electronic states, in the DFT code (138 atoms): 28 s on one H100.", "r²SCAN relaxation, 5 runs (138 to 139 atoms): 17 to 19 s each on one H200.", "r²SCAN relaxation (138 atoms): 487 s on 16 vCPUs (AMD EPYC).", "r²SCAN single point, with a search for lower electronic states, in the DFT code (138 atoms): 87 s on one H100."]}